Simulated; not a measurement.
{"formula": "Rb2LiPSe4", "space_group": "Fddd", "property": "refractive index and optical absorption", "method": {"name": "r²SCAN+rVV10 by independent particles, moved to HSE06's gap, without excitons, local fields, phonons or spin–orbit coupling", "program": "dft", "known_error": "In our tests on 54 crystals with direct gaps over 1.2 eV, it missed the refractive index measured below the gap by 3% on average, while Abbe numbers were about a quarter too high, and absorption near the edge was often only half the measured."}, "notes": ["The onsets share the error of HSE06's gap. In our tests on 150 semiconductors to which it gave 1 to 4 eV, HSE06 missed the measured gap by 0.3 eV on average, and was up to about 1 eV too narrow in ionic ones.", "Coordinates of k are in the reciprocal axes of the conventional cell.", "The remaining notes are on the crystal's structure and ground state.", "The gap in r²SCAN+rVV10 is typically 20 to 30% too narrow, by our tests."], "structure": {"origin_choice": 2, "cell": {"a": 6.002, "b": 13.322, "c": 24.437}, "sites": [["Rb", "16g", 0.125, 0.125, 0.3047], ["Li", "8a", 0.125, 0.125, 0.125], ["P", "8b", 0.125, 0.125, 0.625], ["Se", "32h", 0.0856, 0.2784, 0.8228]], "relaxed_in": "r²SCAN+rVV10", "starting_structure": "a calculated one from the Alexandria database"}, "values": {"refractive_index_at_long_wavelengths": 2.05, "electronic_permittivity": 4.21, "refractive_index_at_589_nm": 2.15, "refractive_index_at_589_nm_by_polarisation": {"along a": 2.14, "along b": 2.16, "along c": 2.15}, "birefringence_at_long_wavelengths": 0.012, "birefringence_at_589_nm": 0.024, "abbe_number": null, "onset_of_direct_absorption_at_1_per_μm_eV": 2.97, "onset_above_band_gap_eV": 0.29, "onset_of_direct_absorption_at_10_per_μm_eV": 4.08, "direct_absorption_at_589_nm_per_μm": 0, "efficiency_of_an_ideal_solar_cell_0.5_μm_thick_by_direct_absorption_percent": 5.3}, "ground_state": {"method": "r²SCAN+rVV10", "program": "dft", "energy_above_hull_meV_per_atom": 32, "magnetic_order": "none"}, "notes_on_the_results": {"notes": ["Every transition is moved up by 0.66 eV, which makes the least direct gap 2.73 eV, as in HSE06. The band gap in HSE06 is 2.68 eV, and without phonons nothing is absorbed between the two.", "The transition across r²SCAN+rVV10's least direct gap, at a point near k = (0.5, 0.03, 0.03), is weak: its Kane energy 2|p|²/m is 0.03 eV, as a mean over polarisations (0.00 along a, 0.00 along b and 0.09 along c). The first transition at that point whose mean Kane energy is 1 eV or more lies 1.99 eV higher.", "Some polarisation reaches 1 per μm at 2.84 eV, and at 3.28 eV all of them do, a spread of 0.44 eV. By axis, it is first reached at 3.28 eV along a, 2.97 eV along b and 2.84 eV along c.", "Up to 10 eV, the mean ε₂, smoothed by 0.1 eV, has peaks of 4.0 at 4.7 eV, 5.1 at 6.3 eV, 9.1 at 7.5 eV and 5.9 at 8.8 eV.", "The mean index rises by 0.0880 from 656 to 486 nm, for an Abbe number of 13.1, which doesn't count, since the crystal absorbs at or near those wavelengths.", "Sunlight (AM1.5G) offers 4.2 mA/cm² above the band gap of 2.68 eV, of which a film 500 nm thick on a mirror, with no reflection at its front, absorbs 2.4 by direct transitions. With only the radiative loss of a perfect absorber with that gap, a film's efficiency would be 5.3%."]}, "run_times": {"this_property": ["HSE06 single point with band energies (16 atoms, 24 k-points, bands at 3 k-points): 57 s on 16 vCPUs (Intel Xeon).", "r²SCAN+rVV10 single point with independent-particle optics (16 atoms, 48 k-points, 24-point k-mesh for the optics, 176 bands, k·p interpolation between the k-points): 1.8 min on 4 vCPUs (Intel Xeon).", "r²SCAN+rVV10 single point with independent-particle optics (16 atoms, 48 k-points, 1 k-point for the optics, 31 empty bands): 60 s on 4 vCPUs (Intel Xeon).", "Together these used 26 vCPU-minutes."]}}